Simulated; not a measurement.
{"formula": "Ba2SrNbO6", "space_group": "P2_1/c", "property": "relaxed structure and formation energy", "method": {"name": "r²SCAN", "program": "dft", "known_error": "On oxides and halides in our tests, it missed measured formation enthalpies by 0.07 eV per atom and volumes by 1% on average. Its competing phases and elements may have used any of our builds. Put on one zero, their energies agreed within 0.13 meV per atom in nine of ten, but about one magnetic run in fifty ended in another state."}, "notes": ["A learned potential took the relaxation's first steps, and DFT finished it. No distortion of lower symmetry was looked for, except any that an order of spins or orbitals brings, so the crystal may be unstable against one.", "The hull is built from a list of measured and predicted phases of these elements, in the same method. Most of those were relaxed by a learned potential and then loosely by DFT, which in a few left the potential's cell as it was.", "In our tests the cohesive energies of 22 transition metals missed by 0.4 eV per atom on average, and a compound carries its elements' errors in proportion.", "The states at the Fermi level are averaged over about 0.1 eV.", "A label such as O1 counts that element's sites, in the structure's order.", "The formation energy is relative to bcc Ba, fcc Sr (ferromagnetic in r²SCAN, unlike the real metal; the moments lower that metal by about 8 meV per Sr atom), bcc Nb and O₂ molecules.", "Our list of phases has no other structure of this formula, so none was compared.", "r²SCAN can give a metal moments that are too large, or that the real one lacks, and can choose the wrong order."], "caution": "Some of these results are doubtful; see the notes after them.", "structure": {"cell": {"a": 6.128, "b": 6.188, "c": 10.579, "beta": 125.05}, "sites": [["Ba", "4e", 0.2586, 0.0324, 0.7489], ["Sr", "2a", 0, 0, 0], ["Nb", "2d", 0.5, 0, 0.5], ["O", "4e", 0.1991, 0.0246, 0.2776], ["O", "4e", 0.2842, 0.6938, 0.0383], ["O", "4e", 0.3561, 0.2453, 0.0464]], "relaxed_in": "r²SCAN", "before_relaxation": {"source": "a calculated one from the Alexandria database", "space_group": "P2_1/c", "cell": {"a": 6.201, "b": 6.261, "c": 10.705, "beta": 124.97}, "sites": [["Ba", "4e", 0.2599, 0.033, 0.7496], ["Sr", "2a", 0, 0, 0], ["Nb", "2d", 0.5, 0, 0.5], ["O", "4e", 0.1971, 0.0256, 0.2771], ["O", "4e", 0.285, 0.6958, 0.0393], ["O", "4e", 0.3564, 0.2449, 0.0479]]}}, "values": {"formation_energy_eV_per_atom": -2.91, "energy_above_hull_meV_per_atom": 90, "cohesive_energy_eV_per_atom": 5.84, "band_gap_eV": 0.0, "states_at_fermi_level_per_eV_per_atom": 0.39, "unenhanced_sommerfeld_coefficient_mJ_per_K2_per_mol_of_atoms": 0.92, "density_g_per_cm3": 5.57, "volume_Å3_per_atom": 16.42, "magnetic_order": "ferromagnetic", "kind_of_order_is_decided_in_this_method": false, "net_moment_μB_per_formula_unit": 1.0, "dimensions_of_bonding": 3, "is_polar": false, "nearest_neighbours_Å": {"Nb–O": 1.99, "Sr–O": 2.44, "Ba–O": 2.68}, "neighbours": {"Ba": "10 O at 2.68 to 3.51 Å [2 more O at 3.64 to 3.69 Å]", "Sr": "6 O (2 at 2.44, 2 at 2.45 and 2 at 2.47 Å) [SrO₆ octahedron]", "Nb": "6 O (4 at 1.99 and 2 at 2.00 Å) [NbO₆ octahedron]", "O1": "1 Nb at 1.99 Å, 1 Sr at 2.45 Å and 4 Ba (2 at 2.68 to 2.80 and 2 at 3.50 to 3.51 Å)", "O2": "1 Nb at 1.99 Å, 1 Sr at 2.44 Å and 3 Ba (1 at 2.71, 1 at 2.92 and 1 at 3.11 Å)", "O3": "1 Nb at 2.00 Å, 1 Sr at 2.47 Å and 3 Ba (1 at 2.71, 1 at 2.88 and 1 at 3.14 Å)"}, "shortest_distances_of_other_pairs_Å": {"Ba–Sr": 3.61, "Ba–Nb": 3.62}, "lowest_mixture_of_other_formulas": [{"formula": "Ba3SrNb2O9", "space_group": "P6_3/m", "share_of_atoms": 0.75, "formation_energy_eV_per_atom": -3.185, "structure_is_from": "the Materials Project"}, {"formula": "BaO2", "space_group": "I4/mmm", "share_of_atoms": 0.15, "formation_energy_eV_per_atom": -2.087, "structure_is_from": "the Materials Project"}, {"formula": "SrO", "space_group": "Fm-3m", "share_of_atoms": 0.1, "formation_energy_eV_per_atom": -2.976, "structure_is_from": "the Materials Project"}], "energy_above_that_mixture_meV_per_atom": 90}, "notes_on_the_results": {"notes": ["Through its 10 O, Ba shares faces with 2 Ba, 2 Sr and 2 Nb, edges with 4 Ba, 2 Sr and 2 Nb, and corners with 8 Ba. Through its 6 O, Sr shares faces with 4 Ba, edges with 4 Ba, and corners with 6 Nb. Through its 6 O, Nb shares faces with 4 Ba, edges with 4 Ba, and corners with 6 Sr.", "The magnetic order is undecided, since the lowest states are too close to rank with confidence.", "The crystal's carriers and moments are those of holes in its anions' p bands. A functional without exact exchange spreads such holes too far, and so can a hybrid on the same symmetric structure. A real crystal would probably trap them, on single anions or in bonds between two, and not be a magnetic metal."]}, "run_times": {"relaxation_and_ground_state": ["The learned potential PET-MAD, first guess at the structure, which DFT may not use (20 atoms): 14 s on 4 vCPUs (AMD EPYC).", "r²SCAN single point, 2 runs (20 atoms): 16 s (60 k-points, light settings) and 24 s (36 k-points, spin-polarised) on 4 vCPUs (AMD EPYC).", "r²SCAN single point, 57 runs (spin-polarised): from 7 s (20 atoms, 60 k-points, light settings) to 40 s (40 atoms, 32 k-points, light settings) on 16 vCPUs (AMD EPYC), summing to 18 min.", "r²SCAN relaxation (20 atoms, 108 k-points, spin-polarised, 5 steps): 29 s on 16 vCPUs (Intel Xeon).", "r²SCAN single point with band energies, 3 runs (20 atoms, 280 k-points, spin-polarised): from 30 s (bands at 10 k-points) to 55 s (bands at 209 k-points) on 16 vCPUs (AMD EPYC), summing to 2.1 min.", "Together these used 5.6 vCPU-hours."]}}